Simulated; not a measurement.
{"property": "core-level binding energies and their shifts (XPS)", "surface": "bare α-Al₂O₃(0001)", "species": "pyrrole (pyrrole), adsorbed whole. 1 of its C is bonded to 1 Al of the surface.", "structure_from": "r²SCAN+rVV10 in our DFT code relaxed it, after a search with a learned potential. It's the lowest structure found in which the adsorbate stays whole, and its reactions, which may lead lower, weren't searched for. In that functional it lies at -1.39 eV from the clean slab and the free adsorbate.", "series": ["Core levels after adsorption of aromatic rings on bare α-Al₂O₃(0001), changing the ring", "Core levels after adsorption of pyrrole on bare oxides, changing the oxide", "Core levels after adsorption of pyrrole on α-Al₂O₃(0001), changing how the surface is ended"], "slab": "The slab was cut from the bulk crystal, with 4 Al–O₃–Al layers, of which the lowest is held. Its back is bare and relaxed. Here its cell has 56 Al, 84 O, 4 C, N and 5 H in all, on 1.37 nm², which makes 0.73 of the added species per nm².", "definition": "A binding energy is the energy that takes one electron out of that atom's core shell, with the other electrons relaxed and the nuclei held, as in the main line of an X-ray photoelectron spectrum (XPS). It counts from the clean face's vacuum level, with the substrate's own lines held where they are on the clean face, as spectra are aligned in practice. A measured spectrum counts from the sample's Fermi level, and so lies several eV lower, so it's the distances between the lines here, the substrate's included, that compare with one. A shift is this line less the other, so that a positive one is a higher binding energy. Its initial-state part is the change in the depth of the shell's Kohn–Sham level without a hole, and its final-state part is the rest, which is negative where the hole is better screened. Satellites, multiplets and vibrations are left out.", "method": "Plane-wave PAW DFT in VASP 6.6.1, in r²SCAN, HSE06 and PBEsol, all on that one structure, with a cutoff of 450 eV, real-space projectors, Gaussian smearing of 0.05 eV, the Γ point, and the Coulomb kernel cut off across the vacuum. The PAW files are Al_GW, O, C, N_GW and H. Each energy is the difference of two self-consistent total energies, with and without the hole (ΔSCF). The hole is spherical and has no spin, and the rest of the core is frozen. The runs have no spin. The electron leaves the slab. Our own classical correction turns the thin slab, with a hole in every cell, into a thick solid with one hole. It treats the hole as a charge in a layered dielectric (after Komsa and Pasquarello, Phys. Rev. Lett. 110, 095505, 2013), whose permittivity is the slab's own answer to a field in r²SCAN. With a hole the bands' fillings are held, with few or no empty bands, so VASP's warnings of too few bands and of their order are expected. The energy is minimised until a step gains under 3 meV, or for at most 16 steps (twice, if those still gain over 30), in PBEsol from the ground state's orbitals, and then in each other functional from the last one's. That aims at the state which grows out of the ground state, though where the hole pulls an empty level down, electrons can drift into it. Charges are Bader's, from critic2, and count the hole's own. They're only a rough guide to a shift, since a hole makes its atom's basin swell, and the border between two atoms of one element moves easily. So a species' gain of Bader electrons overstates what the hole draws from the slab, most of all where its atom is bonded to the surface. A bond here is a distance within about 0.4 Å of the sum of two covalent radii.", "scale": "The calculation gives only differences, so each functional is made to match one measured line of each element, which no shift depends on: C 1s at 290.84 eV in CH4 gas (as given by Wang and Chong, 2025); N 1s at 405.52 eV in NH3 gas (as given by Jana and Herbert, 2023); Al 2p3/2 at 72.7 eV from the Fermi level in aluminium (as given by Preobrajenski et al., 2021), with HSE06 made to match r²SCAN on AlCl3 gas instead; O 1s at 539.9 eV in H2O gas (as given by Ozaki et al., 2016). ", "known_errors": "Our lab check was on OH, water and small molecules on oxides, half of them on TiO₂. r²SCAN missed 14 measured shifts between two lines of one element in one sample by 0.30 eV on average, or 11% of their mean size (HSE06 by 0.31 eV and PBEsol by 0.29 eV), and by 1.1 at most, and had the right sign in 14 of the 14 of 0.2 eV or more. It missed 4 distances between lines of unlike elements by 0.34 eV on average, or 0.16% (HSE06 by 0.26 eV and PBEsol by 0.53 eV), and by 0.5 at most. That met our own marks. The scale of Al is set in a metallic crystal, and carries over to other materials less well. On such scales r²SCAN's binding energies of gases were off from measurements by -0.1 to +0.1 eV for Sn, -1.2 to -0.3 eV for Ti, -1.1 to -0.3 eV for Cr, +0.3 to +0.4 eV for Fe and +0.2 to +0.9 eV for Co (at most 0.3%), and no other element was tested. A distance between such a line and another element's has that error too, and shifts between like compounds should be surer. On the molecules by which we chose the PAW files, r²SCAN's shifts differed on average from those of all-electron PySCF, whose whole core relaxes, by 0.05 eV for C (1%; 10 molecules; 0.03 eV in the final-state part alone), 0.04 eV for N (1%; 8 molecules; 0.02 eV in the final-state part alone), 0.15 eV for Al (6%; 6 molecules; 0.09 eV in the final-state part alone) and 0.03 eV for O (2%; 8 molecules; 0.05 eV in the final-state part alone). In tests on a few insulators and semiconductors, a line moved by 0.03 eV on average and 0.16 at most with the holes twice as far apart, at the same coverage (21 holes, in PBEsol); by 0.03 eV on average and 0.10 at most with a thicker slab (9 holes, in PBEsol); by 0.01 eV on average and 0.08 at most with a finer k-mesh (15 holes, in PBEsol); by 0.03 eV on average and 0.13 at most with a cutoff of 600 eV and exact projectors (9 holes, in r²SCAN). Between our thin slabs of one compound, the distance of the substrate's own lines from each other varies by up to about 0.4 eV (0.7 in SrTiO₃). No shift of a surface species from a free molecule was checked against measurements, and such a one also has the error of the face's vacuum level. The lines are for this coverage, and include the field of the species in the other cells. In three PBEsol tests outside metals, a quarter of the coverage moved a line by 0.14 to 0.37 eV, or 14 to 27% of the species' change to the vacuum level. A line also depends on its structure: bonds 0.02 Å shorter moved one molecule's Hf 4f by 0.22 eV.", "substrate": {"about": "Its own lines are of a hole on one atom near the clean slab's middle, which is only 3 Å under its outermost atoms, moved by their initial-state shifts to the mean of that element's atoms there.", "binding_energy_eV": {"Al 2p3/2": {"r²SCAN": 78.69, "HSE06": 78.57, "PBEsol": 78.47}, "O 1s": {"r²SCAN": 535.34, "HSE06": 535.24, "PBEsol": 535.46}}, "electronic_permittivity_in_the_slab's_middle_in_r²SCAN": 3.2, "change_of_the_vacuum_level_from_the_clean_face's_in_r²SCAN_eV": -0.2}, "lines": [{"line": "C 1s", "atom": "C1", "which_is": "C in pyrrole, bonded to H and 2 C, and to Al of the surface", "atoms_like_it_with_itself": 1, "bond_lengths_ang": {"H": [1.08], "C": [1.4, 1.44], "surface Al": [2.23]}, "height_over_the_clean_face's_outermost_heavy_atom_ang": 2.6, "binding_energy_eV": {"r²SCAN": 290.29, "HSE06": 290.33, "PBEsol": 290.35}, "shifts": [{"from": "free pyrrole's C bonded to H and 2 C", "eV": {"r²SCAN": 0.4, "HSE06": 0.4, "PBEsol": 0.37}, "initial-state_part_in_r²SCAN_eV": 1.34, "final-state_part_in_r²SCAN_eV": -0.94}], "in_r²SCAN": {"bader_charge_without_and_with_the_hole_e": [-0.26, -1.36], "species'_gain_of_bader_electrons_with_the_hole": 0.12, "correction_for_the_hole's_images_already_included_eV": 2.53}}, {"line": "N 1s", "atom": "N2", "which_is": "N in pyrrole, bonded to H and 2 C", "atoms_like_it_with_itself": 1, "bond_lengths_ang": {"H": [1.01], "C": [1.35, 1.37]}, "height_over_the_clean_face's_outermost_heavy_atom_ang": 2.5, "binding_energy_eV": {"r²SCAN": 405.88, "HSE06": 405.92, "PBEsol": 405.9}, "shifts": [{"from": "free pyrrole's N bonded to H and 2 C", "eV": {"r²SCAN": -0.29, "HSE06": -0.26, "PBEsol": -0.35}, "initial-state_part_in_r²SCAN_eV": 0.78, "final-state_part_in_r²SCAN_eV": -1.07}], "in_r²SCAN": {"bader_charge_without_and_with_the_hole_e": [-1.33, -1.28], "species'_gain_of_bader_electrons_with_the_hole": 0.12, "correction_for_the_hole's_images_already_included_eV": 2.52}}, {"line": "C 1s", "atom": "C3", "which_is": "C in pyrrole, bonded to H, C and N", "atoms_like_it_with_itself": 1, "bond_lengths_ang": {"H": [1.08], "C": [1.37], "N": [1.37]}, "height_over_the_clean_face's_outermost_heavy_atom_ang": 2.7, "binding_energy_eV": {"r²SCAN": 290.73, "HSE06": 290.78, "PBEsol": 290.77}, "shifts": [{"from": "free pyrrole's C bonded to H, N and C", "eV": {"r²SCAN": -0.03, "HSE06": -0.03, "PBEsol": -0.07}, "initial-state_part_in_r²SCAN_eV": 0.92, "final-state_part_in_r²SCAN_eV": -0.95}], "in_r²SCAN": {"bader_charge_without_and_with_the_hole_e": [0.34, -0.74], "species'_gain_of_bader_electrons_with_the_hole": 0.11, "correction_for_the_hole's_images_already_included_eV": 2.55}}, {"line": "C 1s", "atom": "C4", "which_is": "C in pyrrole, bonded to H, N and C", "atoms_like_it_with_itself": 1, "bond_lengths_ang": {"H": [1.08], "N": [1.35], "C": [1.4]}, "height_over_the_clean_face's_outermost_heavy_atom_ang": 2.4, "binding_energy_eV": {"r²SCAN": 290.98, "HSE06": 291.07, "PBEsol": 291.0}, "shifts": [{"from": "free pyrrole's C bonded to H, N and C", "eV": {"r²SCAN": 0.22, "HSE06": 0.26, "PBEsol": 0.16}, "initial-state_part_in_r²SCAN_eV": 1.29, "final-state_part_in_r²SCAN_eV": -1.07}], "in_r²SCAN": {"bader_charge_without_and_with_the_hole_e": [0.33, -0.74], "species'_gain_of_bader_electrons_with_the_hole": 0.12, "correction_for_the_hole's_images_already_included_eV": 2.53}}, {"line": "C 1s", "atom": "C5", "which_is": "C in pyrrole, bonded to H and 2 C", "atoms_like_it_with_itself": 1, "bond_lengths_ang": {"H": [1.08], "C": [1.37, 1.44]}, "height_over_the_clean_face's_outermost_heavy_atom_ang": 2.8, "binding_energy_eV": {"r²SCAN": 289.99, "HSE06": 290.03, "PBEsol": 290.06}, "shifts": [{"from": "free pyrrole's C bonded to H and 2 C", "eV": {"r²SCAN": 0.11, "HSE06": 0.1, "PBEsol": 0.08}, "initial-state_part_in_r²SCAN_eV": 1.12, "final-state_part_in_r²SCAN_eV": -1.01}], "in_r²SCAN": {"bader_charge_without_and_with_the_hole_e": [0.05, -1.21], "species'_gain_of_bader_electrons_with_the_hole": 0.1, "correction_for_the_hole's_images_already_included_eV": 2.55}}, {"line": "Al 2p3/2", "atom": "Al6", "which_is": "surface Al bonded to 3 O, and to C of the species", "atoms_like_it_with_itself": 1, "bond_lengths_ang": {"O": [1.72, 1.72, 1.73], "species C": [2.23]}, "height_over_the_clean_face's_outermost_heavy_atom_ang": 0.4, "binding_energy_eV": {"r²SCAN": 78.32, "HSE06": 78.25, "PBEsol": 78.23}, "shifts": [{"from": "the substrate's own line", "eV": {"r²SCAN": -0.37, "HSE06": -0.32, "PBEsol": -0.24}, "initial-state_part_in_r²SCAN_eV": -0.53, "final-state_part_in_r²SCAN_eV": 0.16}], "in_r²SCAN": {"bader_charge_without_and_with_the_hole_e": [2.45, 2.8], "correction_for_the_hole's_images_already_included_eV": 2.28}}], "agreement_of_the_functionals": {"shifts_whose_sign_they_agree_on": 4, "shifts_whose_sign_they_disagree_on": 0, "other_shifts_within_0.1_eV_of_zero_in_one_or_more": 2, "their_mean_span": "0.07 eV, or 29% of the shifts' mean size"}, "clean_face's_top_atoms'_binding_energies_in_r²SCAN_eV": ["Al bonded to 3 O, 0.0 Å deep: 79.04", "Al bonded to 6 O, 1.0 Å deep: 78.19", "Al bonded to 6 O, 1.3 Å deep: 78.65"], "structure": {"about": "In Å, with z along the outward normal. The atoms with lines are numbered, and the rest of the species and the slab's nearest atoms follow.", "cell_ang": [[12.576, 0.0, 0.0], [-6.288, 10.891, 0.0], [0.0, 0.0, 20.0]], "atoms": ["C1 0.00 0.00 0.00", "N2 1.69 -1.44 -0.11", "C3 2.24 -0.20 0.09", "C4 0.34 -1.35 -0.16", "C5 1.23 0.71 0.19", "Al6 -0.01 0.06 -2.23", "H -1.00 0.38 0.16", "H 1.34 1.78 0.33", "H 3.31 -0.06 0.07", "H 2.20 -2.21 -0.53", "H -0.28 -2.20 -0.37", "O 1.51 -0.52 -2.79", "O -0.28 1.68 -2.74", "O -1.28 -0.98 -2.75", "O 3.17 -2.56 -2.71", "O 0.61 -2.95 -2.72", "O 4.19 0.17 -2.74", "Al -1.79 2.11 -3.59", "Al 2.65 0.58 -3.59", "Al -0.91 -2.50 -3.59", "O -2.93 1.02 -2.71", "O 2.28 2.11 -2.72", "O -1.54 0.69 -4.90", "O 1.30 1.07 -4.90", "O 0.20 -1.59 -4.91", "Al 1.76 -2.00 -3.87", "Al 0.87 2.63 -3.87", "Al -2.68 -0.45 -3.87", "O -2.02 -3.63 -2.72", "Al 4.48 -1.50 -2.87", "Al -0.01 0.06 -5.74", "Al 0.88 -4.62 -2.77"]}, "run_times": ["the ground state of a slab in VASP, in PBEsol and then r²SCAN and then HSE06, with its answer to a field (150 atoms): 1,819 s on 16 vCPUs (AMD EPYC).", "a core hole of a slab in VASP, in PBEsol and then r²SCAN and then HSE06, 6 runs (150 atoms): 716 to 1,228 s each on 16 vCPUs (AMD EPYC, Intel Xeon)."]}